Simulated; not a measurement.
{"formula": "C9H9N3O5", "space_group": "P2_1", "property": "refractive index and optical absorption", "method": {"name": "r²SCAN+rVV10 by independent particles, moved to HSE06's gap, without excitons, local fields, phonons or spin–orbit coupling", "program": "dft", "known_error": "In our tests on three crystals of molecules or rare-gas atoms the refractive index was 6 to 9% too high, partly because their relaxed cells are denser than the measured ones."}, "notes": ["Local fields, which are strong in a molecule or a molecular ion, would lower the index most along its bonds, and can halve the birefringence, though they hardly changed a carbonate's.", "The onsets rest on HSE06's gap, which is too narrow in such crystals, and leave out excitons, which lower a real edge and so take back much of that error, or reverse it. In our two tests, that gap lay 0.3 and 0.4 eV above the measured edge of absorption.", "Coordinates of k are in the reciprocal axes of the conventional cell.", "The remaining notes are on the crystal's structure and ground state.", "In a crystal of molecules, the gap in r²SCAN+rVV10 was typically 35 to 45% narrower than by G₀W₀ in our tests."], "structure": {"cell": {"a": 4.874, "b": 11.715, "c": 8.39, "beta": 99.42}, "sites": [["C", "2a", 0.0112, 0, 0.2105], ["C", "2a", 0.0574, 0.682, 0.2585], ["C", "2a", 0.0707, 0.1926, 0.3041], ["C", "2a", 0.0815, 0.2958, 0.7738], ["C", "2a", 0.1592, 0.0789, 0.3195], ["C", "2a", 0.1625, 0.7293, 0.801], ["C", "2a", 0.2168, 0.5386, 0.8999], ["C", "2a", 0.3096, 0.6508, 0.9032], ["C", "2a", 0.3841, 0.0366, 0.4487], ["H", "2a", 0.0564, 0.6593, 0.3848], ["H", "2a", 0.0616, 0.1171, 0.8161], ["H", "2a", 0.2212, 0.8182, 0.8043], ["H", "2a", 0.2729, 0.6835, 0.2394], ["H", "2a", 0.3016, 0.8689, 0.2435], ["H", "2a", 0.3376, 0.9504, 0.4841], ["H", "2a", 0.4087, 0.0912, 0.5547], ["H", "2a", 0.4146, 0.534, 0.5927], ["H", "2a", 0.4873, 0.6768, 0.9905], ["O", "2a", 0.094, 0.3661, 0.4351], ["O", "2a", 0.2278, 0.3976, 0.0937], ["O", "2a", 0.3359, 0.3072, 0.7918], ["O", "2a", 0.386, 0.9805, 0.9338], ["O", "2a", 0.475, 0.2689, 0.4466], ["N", "2a", 0.0939, 0.8856, 0.2215], ["N", "2a", 0.2246, 0.282, 0.4034], ["N", "2a", 0.3629, 0.4653, 0.0276]], "relaxed_in": "r²SCAN+rVV10", "starting_structure": "a measured one from the Crystallography Open Database"}, "values": {"refractive_index_at_long_wavelengths": 1.82, "electronic_permittivity": 3.31, "refractive_index_at_589_nm": 1.89, "refractive_index_at_589_nm_by_polarisation": {"at 22° from c": 1.64, "along b": 2.0, "at 32° from a": 2.02}, "birefringence_at_long_wavelengths": 0.331, "birefringence_at_589_nm": 0.384, "abbe_number": 13, "onset_of_direct_absorption_at_1_per_μm_eV": 3.24, "onset_above_band_gap_eV": 0.02, "onset_of_direct_absorption_at_10_per_μm_eV": 3.3, "direct_absorption_at_589_nm_per_μm": 0, "efficiency_of_an_ideal_solar_cell_0.5_μm_thick_by_direct_absorption_percent": 2.6}, "ground_state": {"method": "r²SCAN+rVV10", "program": "dft", "energy_above_hull_meV_per_atom": 440, "magnetic_order": "none"}, "notes_on_the_results": {"notes": ["Every transition is moved up by 0.86 eV, which makes the least direct gap 3.24 eV, as in HSE06. The band gap in HSE06 is 3.22 eV, and without phonons nothing is absorbed between the two.", "The transition across r²SCAN+rVV10's least direct gap, at the zone-boundary point k = (0.5, 0, −0.5), is weak: its Kane energy 2|p|²/m is 0.09 eV, as a mean over polarisations. The first transition at that point whose mean Kane energy is 1 eV or more lies 1.99 eV higher. But absorption is strong just above that gap, so the transition across the least direct gap doesn't describe the edge.", "Some polarisation reaches 1 per μm at 3.24 eV, and at 3.33 eV all of them do, a spread of 0.10 eV. The first polarisation lies at 32° from a and the last at 24° from c, 89° apart.", "Up to 10 eV, the mean ε₂, smoothed by 0.1 eV, has 5 peaks, of which the lowest in energy and the most prominent are 1.2 at 3.4 eV, 2.9 at 4.0 eV, 4.2 at 5.5 eV and 3.9 at 6.1 eV.", "The remaining notes are on the crystal's structure and ground state.", "Its volume ends 6% smaller than in the measured structure from which it began. The calculation leaves out thermal and zero-point expansion."]}, "run_times": {"this_property": ["HSE06 single point with band energies (52 atoms, 20 k-points, bands at 7 k-points): 72 s on 16 vCPUs (Intel Xeon).", "r²SCAN+rVV10 single point with independent-particle optics (52 atoms, 40 k-points, 20-point k-mesh for the optics, 209 bands, k·p interpolation between the k-points): 65 s on 16 vCPUs (Intel Xeon).", "r²SCAN+rVV10 single point with independent-particle optics (52 atoms, 40 k-points, 1 k-point for the optics, 67 empty bands): 28 s on 16 vCPUs (AMD EPYC).", "Together these used 44 vCPU-minutes."]}}